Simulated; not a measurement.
{"subject": "Diffusion of H along the Σ17 (530)[001] symmetric tilt boundary of W (bcc)", "series": ["Solutes and the host's own atoms diffusing along the Σ17 (530)[001] symmetric tilt boundary of W (bcc), in which the moving element changes", "Diffusion of H along grain boundaries of W (bcc), in which the boundary changes", "Diffusion of H along the Σ17 (530)[001] symmetric tilt boundary of metals, in which the host changes"], "method": "Plane-wave PAW r²SCAN, at a cutoff of 510 eV, with no spin–orbit coupling, zero-point energy, tunnelling or entropy. The periodic cell has 144 sites and one defect, 9.5 Å from its images. Its size is fixed, as are the atoms at its second boundary, 13.3 Å away. The perfect crystal's cell has 128 sites, and meshes that are about as dense. A learned potential proposed the defect's forms and the hops between them, some of several atoms at once, within about 4.5 Å of the boundary. An optimiser of ours then relaxed on r²SCAN's forces the forms that might be lowest, and the forms and saddles of the lowest routes, aiming at 0.03 eV/Å, on 4 k-points and with a Gaussian smearing of 0.25 eV. Those runs had no spin. Hops in which atoms pass from site to site in a ring round the cell were left out. Each relaxed hop was traced from end to end, in steps that move no atom by more than about 0.7 Å, so a short one may have no points but its ends and its top. No frequencies were calculated. Each energy is a single point on 25 k-points, with a search for lower electronic states, extrapolated from a smearing of 0.15 eV. There the program solves a few k-points and interpolates to the rest, and the search's trials take a coarser mesh. The other methods are such single points on r²SCAN's deciding structures, on 25 k-points, scaled to their own volume of W: PBEsol (480 eV, lengths × 0.9952) and RPBE (480 eV, lengths × 1.0091). Lengths, charges and moments are r²SCAN's. A route is a chain of hops that carries H on without end, at least partly along the named direction, and its migration barrier is its highest point over that defect's lowest form. Each activation energy counts from the lowest state in its own cell, so where the boundary binds the mover it can have a higher one than the crystal and still carry more. An activation energy adds the cost of forming that defect from the lowest state of H in the same cell, with the host's atoms taken from or given to the perfect crystal. H was made to travel only as an interstitial.", "known_errors": "In random cases without a gap, a second search, twice as hard and on another potential, changed the easiest direction's value by 0.03 eV on average (2% of the mean value), and by over 0.1 eV in 4 of 32, and the other direction's by 0.02 eV on average (1% of the mean value), and by over 0.1 eV in 3 of 32. In tests, mostly of metals' grain boundaries, a new search in a cell of about twice the area changed the easiest direction's value by 0.15 eV on average (8% of the mean value), and by over 0.1 eV in 7 of 12, and the other direction's by 0.13 eV on average (6% of the mean value), and by over 0.1 eV in 3 of 11. One ordered boundary or interface at 0 K isn't a real one, which is more disordered and has many routes.", "lab_check": "This sort missed its lab check, of activation energies in metals. Differences between guests in one metal were off by 0.41 eV, or 148% of their measured size. Differences between metals' self-diffusion were off by 0.50 eV, or 54% of their measured size. Most guests' measurements are of the triple product, which includes segregation, and were compared with the route's top over the guest in the perfect crystal. The median of three of our higher-energy boundaries stood for a polycrystal. Each was taken in its easiest direction, though a real polycrystal needs the harder ones too.", "clean_boundary": {"method": "r²SCAN", "crystal": "bcc", "sigma": 17, "disorientation_deg": 28.07, "energy_J_m2": 2.791, "excess_volume_A": 0.29, "work_of_separation_J_m2": 5.08, "roomiest_hole_radius_A": 2.07, "roomiest_hole_radius_in_the_bulk_A": 1.77, "repeat_in_coincidence_cells": 1, "found_by": "A search of 1,990 trials on interatomic potentials, ranked by the learned PET-MAD, varied the grains' slide, the boundary's number of atoms and its repeat, at the crystal's composition. r²SCAN relaxed the lowest candidates, and this is the lowest of those that ended soundly, or the simplest that ties with it. Another form lies within 3% of its energy."}, "in_the_perfect_crystal": [{"defect": "H on a site", "searched": {"PET-MAD": {"starts": 7, "forms": 2}, "r²SCAN": {"forms": 2}}, "forms": [{"form": "A", "H": {"neighbours_A": {"W": [1.87, 2.23, 2.26, 2.26, 2.28]}, "next_atom_beyond_those_A": 3.38, "Voronoi_volume_A3": 13.8, "from_the_nearest_W_site_A": 1.29, "Bader_charge_e": -0.4}, "over_the_lowest_form_eV": {"r²SCAN": 0.0}}], "lowest_form_over_the_lowest_state_of_H_here_eV": {"r²SCAN": 2.3, "PBEsol": 2.12, "RPBE": 2.0}}, {"defect": "H as an interstitial", "searched": {"PET-MAD": {"starts": 18, "forms": 1, "paths": 11}, "r²SCAN": {"forms": 1, "paths": 1}}, "forms": [{"form": "A", "H": {"neighbours_A": {"W": [1.83, 1.83, 1.84, 1.84]}, "next_atom_beyond_those_A": 2.86, "Voronoi_volume_A3": 8.8, "Bader_charge_e": -0.59}, "over_the_lowest_form_eV": {"r²SCAN": 0.0}}], "lowest_form_over_the_lowest_state_of_H_here_eV": {"r²SCAN": 0.0, "PBEsol": 0.0, "RPBE": 0.0}, "main_hops": [{"hop": 1, "between_forms": ["A", "A"], "atoms_that_move_A": [["H", 1.11]], "H_at_the_top": {"neighbours_A": {"W": [1.77, 1.77, 1.79]}, "next_atom_beyond_those_A": 2.31, "Voronoi_volume_A3": 8.9, "Bader_charge_e": -0.57}, "top_over_its_two_ends_eV": {"r²SCAN": [0.22, 0.22]}, "top_over_the_lowest_form_eV": {"r²SCAN": 0.22}}], "lowest_route_in_any_direction": {"hops_in_a_repeat": 4, "repeat_A": 3.17, "highest_hop": 1, "migration_barrier_eV": {"r²SCAN": 0.22, "PBEsol": 0.21, "RPBE": 0.2}}}], "at_the_boundary": [{"defect": "H on a site", "searched": {"PET-MAD": {"starts": 24, "forms": 8}, "r²SCAN": {"forms": 1}}, "forms": [{"form": "A", "H": {"height_A": 0.8, "neighbours_A": {"W": [1.89, 2.0, 2.13]}, "next_atom_beyond_those_A": 2.68, "Voronoi_volume_A3": 14.0, "from_the_nearest_W_site_A": 1.19, "Bader_charge_e": -0.46}, "over_the_lowest_form_eV": {"r²SCAN": 0.0}}], "lowest_form_over_the_lowest_state_of_H_here_eV": {"r²SCAN": 1.32, "PBEsol": 1.4, "RPBE": 1.24}}, {"defect": "H as an interstitial", "searched": {"PET-MAD": {"starts": 117, "forms": 46, "paths": 501}, "r²SCAN": {"forms": 6, "paths": 6, "further_tops_looked_at": 14}}, "forms": [{"form": "A", "H": {"height_A": 1.01, "neighbours_A": {"W": [1.95, 1.97, 2.09, 2.11, 2.26]}, "next_atom_beyond_those_A": 2.79, "Voronoi_volume_A3": 10.5, "Bader_charge_e": -0.48}, "over_the_lowest_form_eV": {"r²SCAN": 0.0}}, {"form": "B", "H": {"height_A": 0.26, "neighbours_A": {"W": [1.9, 1.94, 1.96]}, "next_atom_beyond_those_A": 2.23, "Voronoi_volume_A3": 10.7, "Bader_charge_e": -0.51}, "over_the_lowest_form_eV": {"r²SCAN": 0.02}}, {"form": "C", "H": {"height_A": 0.06, "neighbours_A": {"W": [1.92, 1.97, 1.97, 2.03]}, "next_atom_beyond_those_A": 2.71, "Voronoi_volume_A3": 10.3, "Bader_charge_e": -0.47}, "over_the_lowest_form_eV": {"r²SCAN": 0.11}}, {"form": "D", "H": {"height_A": 0.96, "neighbours_A": {"W": [1.91, 1.97, 1.99, 2.0]}, "next_atom_beyond_those_A": 2.59, "Voronoi_volume_A3": 10.7, "Bader_charge_e": -0.52}, "over_the_lowest_form_eV": {"r²SCAN": 0.15}}, {"form": "E", "H": {"height_A": 0.52, "neighbours_A": {"W": [1.87, 1.88, 1.96, 1.96]}, "next_atom_beyond_those_A": 2.64, "Voronoi_volume_A3": 10.1, "Bader_charge_e": -0.55}, "over_the_lowest_form_eV": {"r²SCAN": 0.3}}], "lowest_form_over_the_lowest_state_of_H_here_eV": {"r²SCAN": 0.0, "PBEsol": 0.0, "RPBE": 0.0}, "main_hops": [{"hop": 1, "between_forms": ["B", "C"], "atoms_that_move_A": [["H", 1.15]], "H_at_the_top": {"height_A": 0.01, "neighbours_A": {"W": [1.92, 1.97, 1.99]}, "next_atom_beyond_those_A": 2.27, "Voronoi_volume_A3": 10.4, "Bader_charge_e": -0.43}, "top_over_its_two_ends_eV": {"r²SCAN": [0.12, 0.03]}, "top_over_the_lowest_form_eV": {"r²SCAN": 0.14}}, {"hop": 2, "between_forms": ["B", "A"], "atoms_that_move_A": [["H", 1.84]], "H_at_the_top": {"height_A": 0.57, "neighbours_A": {"W": [1.79, 1.79, 1.8]}, "next_atom_beyond_those_A": 2.82, "Voronoi_volume_A3": 11.8, "Bader_charge_e": -0.54}, "top_over_its_two_ends_eV": {"r²SCAN": [0.13, 0.15]}, "top_over_the_lowest_form_eV": {"r²SCAN": 0.15}}, {"hop": 3, "between_forms": ["A", "C"], "atoms_that_move_A": [["H", 1.25]], "H_at_the_top": {"height_A": 0.5, "neighbours_A": {"W": [1.97, 2.02, 2.11, 2.31, 2.34, 2.38]}, "next_atom_beyond_those_A": 2.84, "Voronoi_volume_A3": 10.4, "Bader_charge_e": -0.41}, "top_over_its_two_ends_eV": {"r²SCAN": [0.19, 0.08]}, "top_over_the_lowest_form_eV": {"r²SCAN": 0.19}}, {"hop": 4, "between_forms": ["A", "D"], "atoms_that_move_A": [["H", 1.31]], "H_at_the_top": {"height_A": 0.98, "neighbours_A": {"W": [1.86, 1.95, 1.96]}, "next_atom_beyond_those_A": 2.45, "Voronoi_volume_A3": 11.0, "Bader_charge_e": -0.49}, "top_over_its_two_ends_eV": {"r²SCAN": [0.24, 0.09]}, "top_over_the_lowest_form_eV": {"r²SCAN": 0.24}}, {"hop": 5, "between_forms": ["E", "D"], "atoms_that_move_A": [["H", 1.18]], "H_at_the_top": {"height_A": 0.66, "neighbours_A": {"W": [1.85, 1.87, 1.89]}, "next_atom_beyond_those_A": 2.34, "Voronoi_volume_A3": 10.4, "Bader_charge_e": -0.53}, "top_over_its_two_ends_eV": {"r²SCAN": [0.06, 0.21]}, "top_over_the_lowest_form_eV": {"r²SCAN": 0.36}}, {"hop": 6, "between_forms": ["E", "C"], "atoms_that_move_A": [["H", 2.33]], "H_at_the_top": {"height_A": 0.16, "neighbours_A": {"W": [1.78, 1.79, 1.83]}, "next_atom_beyond_those_A": 2.34, "Voronoi_volume_A3": 10.1, "Bader_charge_e": -0.51}, "top_over_its_two_ends_eV": {"r²SCAN": [0.48, 0.67]}, "top_over_the_lowest_form_eV": {"r²SCAN": 0.78}}], "lowest_route_along_[001]": {"hops_in_a_repeat": 3, "repeat_A": {"[001]": 3.17, "[3-50]": 0.0}, "highest_hop": 3, "migration_barrier_eV": {"r²SCAN": 0.19, "PBEsol": 0.25, "RPBE": 0.19}}, "lowest_route_along_[3-50]": {"hops_in_a_repeat": 8, "repeat_A": {"[001]": 1.58, "[3-50]": 9.24}, "highest_hop": 6, "migration_barrier_eV": {"r²SCAN": 0.78, "PBEsol": 0.82, "RPBE": 0.73}}}], "result": {"in the perfect crystal": {"carried_in_r²SCAN_by": "H as an interstitial", "activation_energy_eV": {"r²SCAN": 0.22, "PBEsol": 0.21, "RPBE": 0.2}}, "along [001]": {"carried_in_r²SCAN_by": "H as an interstitial", "activation_energy_eV": {"r²SCAN": 0.19, "PBEsol": 0.25, "RPBE": 0.19}}, "along [3-50]": {"carried_in_r²SCAN_by": "H as an interstitial", "activation_energy_eV": {"r²SCAN": 0.78, "PBEsol": 0.82, "RPBE": 0.73}}, "segregation_energy_eV_negative_if_bound": {"r²SCAN": -1.0, "PBEsol": -1.05, "RPBE": -0.97}, "easiest_top_over_the_lowest_state_in_the_perfect_crystal_eV": {"r²SCAN": -0.81, "PBEsol": -0.8, "RPBE": -0.78}, "easiest_direction_less_the_perfect_crystal_eV": {"r²SCAN": -0.03, "PBEsol": 0.05, "RPBE": -0.01}, "agreement": "In r²SCAN, PBEsol and RPBE the difference is within 0.05 eV of zero.", "with_the_segregation_energy_counted": {"about": "That difference plus the segregation energy is the change in the activation energy of the flux of H, while it's dilute and in equilibrium with the perfect crystal. A strongly bound one soon fills its sites, and then gains less.", "easiest_direction_less_the_perfect_crystal_eV": {"r²SCAN": -1.03, "PBEsol": -1.0, "RPBE": -0.98}, "agreement": "The methods agree on the sign. In r²SCAN, PBEsol and RPBE that flux has a lower activation energy along the boundary. They span 0.05 eV, or 5% of the largest."}, "log10_rates": {"about": "The common logarithm of (kT/h) exp(−E/kT), per second, with that activation energy as E. The prefactor is assumed, and entropies and correlation are left out, so it may be off by a few powers of ten.", "at_100_C": {"easiest direction": {"r²SCAN": 10.3, "PBEsol": 9.5, "RPBE": 10.3, "spread": 0.8}, "perfect crystal": {"r²SCAN": 9.9, "PBEsol": 10.1, "RPBE": 10.2, "spread": 0.3}}, "at_400_C": {"easiest direction": {"r²SCAN": 11.7, "PBEsol": 11.3, "RPBE": 11.7, "spread": 0.4}, "perfect crystal": {"r²SCAN": 11.5, "PBEsol": 11.6, "RPBE": 11.6, "spread": 0.1}}}}, "structures": {"of": "H as an interstitial, at the boundary, relaxed in r²SCAN", "cell_A": [[9.507, 0.0, 0.0], [4.7535, 9.2391, 0.0], [0.0, 0.0, 26.6667]], "boundary_at_z_A": 13.33, "symbols": "W W W W W W W W W W W W W W W W W W W W W W W W W W W W W W W W W W W W W W W W W W W W W W W W W W W W W W W W W W W W W W W W W W W W W W W W W W W W W W W W W W W W W W W W W W W W W W W W W W W W W W W W W W W W W W W W W W W W W W W W W W W W W W W W W W W W W W W W W W W W W W W W H", "lowest_form_A": [[2.26, 0.27, 0.55], [0.64, 2.5, 0.75], [1.83, 4.76, 1.62], [0.3, 6.93, 1.96], [2.68, 2.31, 24.7], [1.04, 0.14, 25.05], [1.43, 7.12, 25.92], [-0.11, 4.89, 26.12], [5.43, 0.27, 0.55], [3.81, 2.5, 0.75], [5.0, 4.76, 1.62], [3.47, 6.93, 1.96], [5.85, 2.31, 24.7], [4.21, 0.14, 25.05], [4.6, 7.12, 25.92], [3.06, 4.89, 26.12], [8.6, 0.27, 0.55], [6.98, 2.5, 0.75], [8.17, 4.76, 1.62], [6.64, 6.93, 1.96], [9.02, 2.31, 24.7], [7.38, 0.14, 25.05], [7.77, 7.12, 25.92], [6.23, 4.89, 26.12], [-1.12, 9.09, 2.65], [2.03, 2.05, 3.1], [0.36, 4.19, 3.69], [1.95, 6.39, 4.22], [0.4, 8.55, 4.77], [0.4, 1.49, 5.3], [1.97, 3.65, 5.86], [0.38, 5.83, 6.38], [-1.19, 8.0, 6.95], [1.98, 0.94, 7.47], [0.38, 3.1, 8.02], [1.96, 5.28, 8.55], [0.41, 7.44, 9.11], [0.42, 0.4, 9.63], [1.92, 2.54, 10.23], [0.28, 4.72, 10.65], [-1.12, 6.9, 11.35], [0.54, 9.08, 11.71], [0.11, 2.1, 12.62], [1.64, 4.3, 12.79], [-0.65, 8.95, 13.89], [1.03, 6.76, 14.22], [-0.26, 4.51, 14.94], [1.27, 2.33, 15.3], [2.7, 0.18, 15.98], [-0.45, 7.21, 16.46], [1.21, 5.06, 17.04], [-0.38, 2.87, 17.56], [1.18, 0.7, 18.11], [1.18, 7.76, 18.64], [-0.39, 5.59, 19.2], [1.19, 3.41, 19.72], [2.76, 1.24, 20.29], [-0.4, 8.3, 20.81], [1.19, 6.13, 21.37], [-0.39, 3.95, 21.89], [1.17, 1.79, 22.45], [1.16, 8.82, 22.97], [-0.34, 6.68, 23.57], [1.26, 4.48, 24.01], [2.05, 9.08, 2.65], [5.2, 2.05, 3.1], [3.53, 4.19, 3.69], [5.12, 6.39, 4.22], [3.57, 8.55, 4.77], [3.57, 1.49, 5.3], [5.14, 3.65, 5.86], [3.55, 5.83, 6.38], [1.98, 8.0, 6.95], [5.14, 0.94, 7.47], [3.54, 3.1, 8.02], [5.13, 5.28, 8.56], [3.58, 7.44, 9.11], [3.58, 0.4, 9.63], [5.08, 2.54, 10.24], [3.47, 4.73, 10.67], [2.07, 6.92, 11.36], [3.71, 9.07, 11.71], [3.29, 2.11, 12.63], [4.82, 4.35, 12.79], [2.51, 8.97, 13.89], [4.17, 6.75, 14.13], [2.91, 4.51, 14.94], [4.43, 2.33, 15.3], [5.87, 0.19, 15.99], [2.72, 7.21, 16.46], [4.38, 5.06, 17.03], [2.79, 2.87, 17.55], [4.34, 0.7, 18.11], [4.35, 7.76, 18.64], [2.78, 5.59, 19.2], [4.36, 3.41, 19.72], [5.93, 1.24, 20.29], [2.76, 8.3, 20.81], [4.36, 6.13, 21.37], [2.78, 3.95, 21.89], [4.34, 1.79, 22.45], [4.33, 8.82, 22.97], [2.83, 6.68, 23.57], [4.43, 4.48, 24.02], [5.22, 9.09, 2.65], [8.36, 2.05, 3.1], [6.7, 4.19, 3.69], [8.29, 6.39, 4.22], [6.74, 8.55, 4.77], [6.74, 1.49, 5.3], [8.3, 3.65, 5.86], [6.72, 5.83, 6.38], [5.15, 8.0, 6.95], [8.31, 0.94, 7.47], [6.71, 3.1, 8.02], [8.29, 5.28, 8.55], [6.75, 7.44, 9.11], [6.75, 0.4, 9.63], [8.25, 2.54, 10.23], [6.63, 4.74, 10.67], [5.24, 6.9, 11.38], [6.88, 9.08, 11.71], [6.45, 2.11, 12.62], [7.98, 4.31, 12.79], [5.68, 8.96, 13.89], [7.33, 6.74, 14.12], [6.08, 4.51, 14.94], [7.6, 2.33, 15.31], [9.04, 0.18, 15.98], [5.89, 7.21, 16.45], [7.54, 5.06, 17.03], [5.96, 2.87, 17.56], [7.52, 0.7, 18.11], [7.51, 7.76, 18.64], [5.94, 5.59, 19.2], [7.53, 3.41, 19.72], [9.1, 1.24, 20.29], [5.93, 8.3, 20.81], [7.53, 6.13, 21.37], [5.95, 3.95, 21.89], [7.5, 1.79, 22.45], [7.5, 8.82, 22.97], [6.0, 6.68, 23.57], [7.6, 4.48, 24.02], [0.68, 5.95, 12.32]], "top_of_the_easiest_route_A": [[2.26, 0.27, 0.55], [0.64, 2.5, 0.75], [1.83, 4.76, 1.62], [0.3, 6.93, 1.96], [2.68, 2.31, 24.7], [1.04, 0.14, 25.05], [1.43, 7.12, 25.92], [-0.11, 4.89, 26.12], [5.43, 0.27, 0.55], [3.81, 2.5, 0.75], [5.0, 4.76, 1.62], [3.47, 6.93, 1.96], [5.85, 2.31, 24.7], [4.21, 0.14, 25.05], [4.6, 7.12, 25.92], [3.06, 4.89, 26.12], [8.6, 0.27, 0.55], [6.98, 2.5, 0.75], [8.17, 4.76, 1.62], [6.64, 6.93, 1.96], [9.02, 2.31, 24.7], [7.38, 0.14, 25.05], [7.77, 7.12, 25.92], [6.23, 4.89, 26.12], [-1.12, 9.08, 2.65], [2.03, 2.04, 3.1], [0.36, 4.19, 3.69], [1.95, 6.39, 4.22], [0.4, 8.55, 4.77], [0.4, 1.48, 5.3], [1.96, 3.65, 5.86], [0.38, 5.83, 6.38], [-1.2, 7.99, 6.95], [1.97, 0.93, 7.47], [0.37, 3.1, 8.03], [1.95, 5.28, 8.55], [0.41, 7.43, 9.11], [0.41, 0.4, 9.63], [1.91, 2.53, 10.24], [0.29, 4.73, 10.66], [-1.12, 6.9, 11.35], [0.54, 9.06, 11.71], [0.11, 2.08, 12.61], [1.66, 4.32, 12.77], [-0.65, 8.95, 13.89], [1.04, 6.77, 14.21], [-0.26, 4.52, 14.94], [1.27, 2.34, 15.3], [2.71, 0.18, 15.98], [-0.45, 7.22, 16.46], [1.21, 5.06, 17.03], [-0.38, 2.87, 17.55], [1.18, 0.7, 18.11], [1.18, 7.76, 18.64], [-0.39, 5.59, 19.2], [1.2, 3.41, 19.72], [2.76, 1.24, 20.29], [-0.4, 8.3, 20.81], [1.2, 6.13, 21.37], [-0.39, 3.95, 21.89], [1.17, 1.79, 22.45], [1.16, 8.83, 22.97], [-0.34, 6.68, 23.57], [1.26, 4.48, 24.01], [2.05, 9.08, 2.65], [5.2, 2.04, 3.1], [3.53, 4.19, 3.69], [5.12, 6.39, 4.22], [3.57, 8.55, 4.78], [3.56, 1.48, 5.3], [5.13, 3.65, 5.86], [3.55, 5.83, 6.38], [1.98, 7.99, 6.95], [5.14, 0.93, 7.47], [3.54, 3.1, 8.02], [5.12, 5.28, 8.55], [3.57, 7.43, 9.11], [3.58, 0.4, 9.63], [5.08, 2.54, 10.24], [3.46, 4.73, 10.67], [2.07, 6.9, 11.37], [3.71, 9.06, 11.71], [3.28, 2.1, 12.64], [4.82, 4.35, 12.79], [2.52, 8.98, 13.89], [4.16, 6.76, 14.12], [2.91, 4.52, 14.94], [4.43, 2.34, 15.3], [5.88, 0.19, 15.99], [2.73, 7.22, 16.45], [4.38, 5.07, 17.03], [2.79, 2.87, 17.55], [4.35, 0.7, 18.11], [4.35, 7.76, 18.64], [2.78, 5.6, 19.2], [4.36, 3.41, 19.72], [5.93, 1.24, 20.29], [2.77, 8.3, 20.81], [4.36, 6.13, 21.37], [2.78, 3.95, 21.89], [4.34, 1.79, 22.45], [4.33, 8.83, 22.97], [2.83, 6.68, 23.57], [4.43, 4.48, 24.01], [5.22, 9.08, 2.65], [8.36, 2.04, 3.1], [6.7, 4.19, 3.69], [8.29, 6.39, 4.22], [6.74, 8.55, 4.77], [6.73, 1.48, 5.3], [8.3, 3.65, 5.86], [6.72, 5.83, 6.38], [5.14, 7.99, 6.95], [8.31, 0.93, 7.47], [6.71, 3.1, 8.02], [8.29, 5.27, 8.55], [6.74, 7.43, 9.11], [6.75, 0.4, 9.63], [8.25, 2.53, 10.23], [6.63, 4.73, 10.67], [5.24, 6.9, 11.38], [6.88, 9.07, 11.71], [6.44, 2.09, 12.62], [7.96, 4.29, 12.78], [5.69, 8.97, 13.89], [7.31, 6.75, 14.12], [6.08, 4.51, 14.94], [7.6, 2.33, 15.31], [9.04, 0.18, 15.98], [5.9, 7.21, 16.45], [7.55, 5.07, 17.03], [5.96, 2.87, 17.56], [7.52, 0.7, 18.11], [7.52, 7.76, 18.64], [5.95, 5.6, 19.2], [7.53, 3.42, 19.71], [9.1, 1.25, 20.28], [5.94, 8.3, 20.81], [7.53, 6.13, 21.37], [5.95, 3.95, 21.89], [7.51, 1.79, 22.45], [7.5, 8.83, 22.97], [6.0, 6.68, 23.57], [7.6, 4.48, 24.01], [0.08, 5.49, 12.83]]}, "run_times": ["search for forms and paths on the learned potential PET-MAD, 11 runs (128 to 145 atoms): 1 to 263 s each on 8 vCPUs (AMD EPYC, AMD EPYC 9755, Intel Xeon).", "search for forms and paths on the learned potential PET-MAD (145 atoms): 5,246 s on 16 vCPUs (AMD EPYC 9755).", "force constants on the learned potential PET-MAD, from which DFT's optimiser starts, 7 runs (144 to 145 atoms): 45 to 110 s each on 8 vCPUs (AMD EPYC 9755).", "r²SCAN relaxations of forms, paths and saddles in the DFT code, 10 runs (144 to 145 atoms): 13 to 121 s each on one H100.", "r²SCAN single point, with a search for lower electronic states, in the DFT code, 16 runs (128 to 145 atoms): 36 to 71 s each on one H100.", "PBEsol stresses of the perfect crystal, for its lattice, in the DFT code (1 atoms): 4 s on 16 vCPUs (AMD EPYC).", "PBEsol single point, with a search for lower electronic states, in the DFT code, 7 runs (144 to 145 atoms): 30 to 40 s each on one H100.", "RPBE stresses of the perfect crystal, for its lattice, in the DFT code (1 atoms): 5 s on 16 vCPUs (AMD EPYC).", "RPBE single point, with a search for lower electronic states, in the DFT code, 7 runs (144 to 145 atoms): 26 to 36 s each on one H100.", "r²SCAN relaxations of forms, paths and saddles in the DFT code, 3 runs (128 to 129 atoms): 517 to 1,057 s each on 8 vCPUs (AMD EPYC 9755).", "PBEsol single point, with a search for lower electronic states, in the DFT code, 4 runs (128 to 129 atoms): 151 to 413 s each on 16 vCPUs (Intel Xeon).", "RPBE single point, with a search for lower electronic states, in the DFT code, 4 runs (128 to 129 atoms): 161 to 369 s each on 16 vCPUs (AMD EPYC, Intel Xeon).", "r²SCAN single point, with a search for lower electronic states, in the DFT code (128 atoms): 710 s on 16 vCPUs (Intel Xeon)."]}